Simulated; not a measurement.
{"formula": "Na3Eu(CO3)3", "space_group": "Ama2", "property": "magnetic ordering temperature, exchange couplings and magnons", "method": {"name": "r²SCAN+U (U = 5.4 eV on Eu) linear response, with a classical Monte Carlo", "program": "The DFT code and UppASD 6.0.2", "known_error": "Our tests had too few crystals with such spins to give its error."}, "notes": ["These values belong to the calculated collinear order, which may well not be the real one, and another order would have others.", "The spins are turned slightly, with all the electrons free to relax, and the energy is mapped on E = −Σ J e·e over pairs of unit vectors, so a positive J favours parallel spins.", "The response is on a k-mesh of 30 points, with 652 empty bands and a smearing of 0.05 eV.", "The Curie–Weiss temperature is much rougher than an ordering temperature, and can have the wrong sign where couplings compete.", "With the same couplings, quantum spins S would have mean-field and Curie–Weiss temperatures (S + 1)/S times as large as these classical ones.", "The model leaves out the spins' dipolar energy, which matters where they order at a few kelvin.", "With a U the couplings and magnons may still be too strong. Classical spins order too low, which can hide that in the temperature.", "The remaining notes are on the crystal's structure and ground state.", "r²SCAN puts Eu's filled 4f levels too high, which narrows the gap of a compound of divalent Eu or closes it, and its volume can be 5% too small. It also binds trivalent Eu too weakly, by about 0.6 eV for each Eu atom beyond its usual error, in our test against measurement.", "Beside the open 4f shell of trivalent Ce, Eu or Yb, the gap in r²SCAN usually opens at the 4f levels, and was 4 to 8 times too narrow in our tests on five oxides.", "r²SCAN can choose the wrong magnetic order, or give one to a crystal that really has none."], "caution": "Some of these results are doubtful; see the notes after them.", "values": {"curie_temperature_K": null}, "structure": {"cell": {"a": 9.941, "b": 11.006, "c": 7.144}, "sites": [["Na", "4a", 0, 0, 0], ["Na", "4b", 0.25, 0.0164, 0.3189], ["Na", "4b", 0.25, 0.2936, 0.4327], ["Eu", "4b", 0.25, 0.2266, 0.9293], ["C", "4b", 0.25, 0.0105, 0.703], ["C", "8c", 0.0011, 0.2976, 0.7582], ["O", "4b", 0.25, 0.0076, 0.8858], ["O", "4b", 0.25, 0.1146, 0.6231], ["O", "4b", 0.25, 0.4118, 0.1094], ["O", "8c", 0.0098, 0.1984, 0.8507], ["O", "8c", 0.1101, 0.3584, 0.7273], ["O", "8c", 0.1127, 0.1624, 0.2011]], "relaxed_in": "r²SCAN", "starting_structure": "a measured one from the Crystallography Open Database"}, "ground_state": {"method": "r²SCAN", "program": "dft", "energy_above_hull_meV_per_atom": 0, "magnetic_order": "ferromagnetic", "kind_of_order_is_decided_in_this_method": false}, "notes_on_the_results": {"notes": ["None of the figures below is given as a value, since its Eu has the moment of the trivalent ion, whose real orbital moment cancels its spin, so that the real crystal may lack the model's spins on Eu.", "In this calculation it is an insulator. Its spins are Eu 6.00 μB, with what they induce around them.", "The chief couplings in meV, each with the first atom's number of such neighbours: Eu–Eu +0.02 (4 at 6.14 Å).", "All of one atom's couplings add up to: Eu +0.07 meV. The model fades them out between 7 and 14 Å, and each sum is of the faded ones, though the chief couplings are given whole. Pairs that the crystal's symmetry relates have different couplings in this order, which no Heisenberg model on a rigid lattice would give. One cause may be that the order strains the cell, so that the pairs' lengths differ from those listed by up to 0.02 Å. The couplings are therefore averaged for all but the magnons, and then add up to: Eu +0.07 meV.", "In the model this order is stable against every small turn, so no spiral, canting or other order lies lower.", "In a classical Monte Carlo (UppASD) it orders at 0.16 K, against 0.26 K in mean field. The Curie–Weiss temperature is +0.26 K.", "Magnons, by UppASD's linear spin-wave theory without anisotropy: their band is 0.04 meV wide, and the stiffness D of ħω = Dq² is 0.10 meV Å², the geometric mean of three principal values that run from 0.02 to 0.24. That is an exchange stiffness A of 0.00 pJ/m.", "In our tests this response put near neighbours' couplings up to about 4 meV too far in favour of the order that it started from. With couplings as weak as these, that can decide whether the order is stable, and raise its temperature and its magnons' energies and speeds.", "The remaining notes are on the crystal's structure and ground state.", "Its Eu has a moment of about 6 μB, which marks it as trivalent, or nearly so. The real trivalent ion has no moment in its ground state, since its orbital moment, which is left out here, cancels its spin. r²SCAN also puts its one empty majority-spin 4f level at or just above the Fermi level, which closes any real gap or makes it far too narrow.", "The magnetic order is undecided, since the lowest states are too close to rank with confidence.", "The gap depends on the order: in r²SCAN and on the same k-points, another state, with opposed spins and no net moment, has a gap that is 0.06 eV wider.", "A distortion to a lower symmetry shifts atoms by up to 0.04 Å, which is averaged out in the structure that is given."]}, "run_times": {"this_property": ["r²SCAN+U single point (64 atoms, 24 k-points, spin-polarised, light settings): 45 s on 16 vCPUs (AMD EPYC).", "r²SCAN+U single point with exchange couplings (64 atoms, 30 k-points, spin-polarised): 36 min on 32 vCPUs (Intel Xeon).", "UppASD, classical Heisenberg Monte Carlo temperature scan with the model's ground state and spin waves (4 spins and 116 couplings per cell, supercells of some thousands of spins): 25 s on 16 vCPUs (AMD EPYC).", "Together these used 20 vCPU-hours."]}}